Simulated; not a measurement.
{"formula": "Ca5PdGa2", "space_group": "I4/mcm", "property": "plasma frequency and Fermi velocity", "method": {"name": "r²SCAN", "program": "The DFT code and BoltzTraP2 26.3.1", "known_error": "In our tests on 28 metals, its plasma frequencies missed the measured ones by 13% in the median and were mostly too high, most of all in the magnets Fe and FeSn, at 1.7 and 2.6 times the measured."}, "notes": ["BoltzTraP2 interpolated the bands from 2266 irreducible k-points. The sums over the Fermi surface are at 300 K, without spin–orbit coupling. The plasma frequency is Drude's, unscreened. All electrons are taken to have one mean free path λ, which isn't calculated. Correlations that make electrons heavier are left out."], "values": {"plasma_frequency_eV": 2.33, "rms_fermi_velocity_1e5_m_per_s": 3.0, "resistivity_times_mean_free_path_1e-16_ohm_m2": 30.0, "lowest_plasma_frequency_eV": 2.28, "highest_plasma_frequency_eV": 2.43, "resistivity_times_mean_free_path_along_best_axis_1e-16_ohm_m2": 28.5, "resistivity_times_mean_free_path_along_worst_axis_1e-16_ohm_m2": 30.8}, "structure": {"cell": {"a": 7.814, "c": 14.674}, "sites": [["Ca", "4c", 0, 0, 0], ["Ca", "16l", 0.1749, 0.6749, 0.1457], ["Pd", "4a", 0, 0, 0.25], ["Ga", "8h", 0.3862, 0.8862, 0]], "relaxed_in": "r²SCAN", "starting_structure": "a calculated one from the Alexandria database"}, "ground_state": {"method": "r²SCAN", "program": "dft", "energy_above_hull_meV_per_atom": 61, "magnetic_order": "none"}, "notes_on_the_results": {"notes": ["The plasma frequency is 2.28 eV in the ab plane and 2.43 along c, with a root mean square of 2.33. On their own k-mesh, these sums have 0.65 states per eV and atom at the Fermi level.", "The resistivity times λ is 30.8 × 10⁻¹⁶ Ω m² in the ab plane and 28.5 along c, with a harmonic mean of 30.0."]}, "run_times": {"this_property": ["r²SCAN single point with band energies, 12 runs (16 atoms, 5×5×5 k-mesh): from 15 s (bands at 27 k-points) to 2.8 min (bands at 1,133 k-points) on 16 vCPUs (Intel Xeon), summing to 13 min.", "BoltzTraP2, band interpolation and Boltzmann transport, 6 runs (16 atoms): from 2 s (9 bands, 27 irreducible k-points) to 43 s (10 bands, 2,266 irreducible k-points) on 4 vCPUs (AMD EPYC), summing to 62 s.", "Together these used 3.5 vCPU-hours."]}}